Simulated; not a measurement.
{"formula": "PdRhF6", "space_group": "P2_1/c", "property": "orbital make-up of the electronic states", "method": {"name": "r²SCAN, with Löwdin's projections of the states", "program": "our DFT code", "known_error": "In our tests on 61 crystals, our DFT code and VASP agreed within 0.05 eV on a centre and 1 point on a share nine times in ten, but another choice of orbitals often changes a share by 10 to 60% of itself, and typically moves a centre by 0.1 eV, or by 0.3 for an early metal's d and 0.7 for a metal's p."}, "notes": ["Our DFT code projects the states on free atoms' orbitals, made orthogonal by Löwdin's method, and our own script averages over energy, so counts and shares are approximate.", "A shell's centre is the mean energy of the middle 80% of its filled states, over all its element's atoms, and its marks are the means around their 10% and 90% points. Its count includes its share of the bonds, so a formally empty shell has one too.", "What a shell has below the lowest energy that is counted, as in the 2s bands of N, O and F, is left out, so its count can be short.", "Energies are from the valence-band top, and states are counted down to −12 eV. A shell may have gaps between its marks, so its centre is a mean and needn't be a level. Weight in a distant band can pull a mark far out, and the centre too.", "The shares of the highest filled and the lowest empty state are means over any states that are degenerate with them. Those within 0.3 eV can differ, since a flatter band nearby can outweigh that state.", "The rest of the states lies in shells that aren't named, such as most elements' outer s, or in no orbital, as between the atoms. Most metals' empty p shells aren't projected on, so their neighbours' counts and shares take in part of that weight.", "The remaining notes are on the crystal's structure and ground state.", "r²SCAN can choose the wrong magnetic order, or give one to a crystal that really has none."], "caution": "The crystal's structure or ground state is in some doubt; see the notes after the results.", "structure": {"cell": {"a": 4.931, "b": 5.336, "c": 9.026, "beta": 122.28}, "sites": [["Pd", "2a", 0, 0, 0], ["Rh", "2d", 0.5, 0, 0.5], ["F", "4e", 0.0988, 0.1765, 0.4271], ["F", "4e", 0.2634, 0.6838, 0.4243], ["F", "4e", 0.4136, 0.0509, 0.2642]], "relaxed_in": "r²SCAN", "starting_structure": "a calculated one from the Alexandria database"}, "values": {"filled_shells": {"Pd 4d": {"electrons_per_atom": 8.0, "centre_eV": -2.93, "lower_mark_eV": -6.6, "upper_mark_eV": -1.0}, "Rh 4d": {"electrons_per_atom": 6.9, "centre_eV": -2.43, "lower_mark_eV": -6.7, "upper_mark_eV": -0.2}, "F 2p": {"electrons_per_atom": 5.5, "centre_eV": -4.55, "lower_mark_eV": -6.7, "upper_mark_eV": -2.0}}, "shares_within_0.3_eV_of_the_valence_band_top_percent": {"Rh 4d": 53, "F 2p": 33, "Pd 4d": 11, "the rest": 2}, "shares_within_0.3_eV_of_the_conduction_band_bottom_percent": {"Pd 4d": 40, "F 2p": 35, "Rh 4d": 21, "the rest": 4}, "shares_of_the_highest_filled_state_percent": {"Rh 4d": 47, "F 2p": 33, "Pd 4d": 17, "the rest": 3}, "shares_of_the_lowest_empty_state_percent": {"Pd 4d": 58, "F 2p": 37, "the rest": 5}}, "ground_state": {"method": "r²SCAN", "program": "our DFT code", "energy_above_hull_meV_per_atom": 25, "magnetic_order": "antiferromagnetic"}, "notes_on_the_results": {"notes": ["The remaining notes are on the crystal's structure and ground state.", "Another structure of this formula, one built by analogy with a form of NiRhF₆, in space group R-3, lies 10 meV per atom below the crystal.", "Without a U, the gap in r²SCAN of a compound with moments on an open d shell can be several times too narrow."]}, "run_times": {"this_property": ["Our DFT code, r²SCAN single point with density of states (16 atoms, 144 k-points, 968-point k-mesh for the density of states, spin-polarised): 76 s on 16 vCPUs (AMD EPYC)."]}}